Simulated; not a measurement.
{"formula": "Sc4In2O9", "space_group": "P-3c1", "property": "relaxed structure and formation energy", "method": {"name": "r²SCAN", "program": "dft", "known_error": "On oxides and halides in our tests, it missed measured formation enthalpies by 0.07 eV per atom and volumes by 1% on average. Its competing phases and elements may have used any of our builds. Put on one zero, their energies agreed within 0.13 meV per atom in nine of ten, but about one magnetic run in fifty ended in another state."}, "notes": ["A learned potential took the relaxation's first steps, and DFT finished it. No distortion of lower symmetry was looked for, except any that an order of spins or orbitals brings, so the crystal may be unstable against one.", "The hull is built from a list of measured and predicted phases of these elements, in the same method. Most of those were relaxed by a learned potential and then loosely by DFT, which in a few left the potential's cell as it was.", "In our tests the cohesive energies of 22 transition metals missed by 0.4 eV per atom on average, and a compound carries its elements' errors in proportion.", "A label such as Sc1 counts that element's sites, in the structure's order.", "The formation energy is relative to hcp Sc (ferromagnetic in r²SCAN, unlike the real metal; the moments lower that metal by about 40 meV per Sc atom), tetragonal In and O₂ molecules.", "Our list of phases has no other structure of this formula, so none was compared.", "The gap in r²SCAN is typically 20 to 30% too narrow, by our tests."], "values": {"formation_energy_eV_per_atom": -3.144, "energy_above_hull_meV_per_atom": 45, "cohesive_energy_eV_per_atom": 6.24, "band_gap_eV": 4.44, "gap_is_direct": true, "least_direct_gap_eV": 4.44, "density_g_per_cm3": 5.08, "volume_Å3_per_atom": 12.05, "magnetic_order": "none", "dimensions_of_bonding": 3, "is_polar": false, "nearest_neighbours_Å": {"Sc–O": 2.06, "In–O": 2.13}, "neighbours": {"Sc1": "6 O (3 at 2.06 and 3 at 2.19 Å) [ScO₆ octahedron, angles 78 to 104°]", "Sc2": "6 O (3 at 2.07 and 3 at 2.20 Å) [ScO₆ octahedron, angles 77 to 103°]", "In": "6 O (3 at 2.13 and 3 at 2.26 Å) [InO₆ octahedron, angles 78 to 104°]", "O1": "2 Sc at 2.07 Å and 2 In at 2.26 Å", "O2": "3 Sc (1 at 2.06, 1 at 2.19 and 1 at 2.20 Å) and 1 In at 2.13 Å"}, "shortest_distances_of_other_pairs_Å": {"Sc–Sc": 3.03, "In–In": 3.1, "Sc–In": 3.18}, "lowest_mixture_of_other_formulas": [{"formula": "Sc2O3", "space_group": "Ia-3", "share_of_atoms": 0.667, "formation_energy_eV_per_atom": -3.857, "structure_is_from": "the Materials Project"}, {"formula": "In2O3", "space_group": "Ia-3", "share_of_atoms": 0.333, "formation_energy_eV_per_atom": -1.851, "structure_is_from": "the Materials Project"}], "energy_above_that_mixture_meV_per_atom": 45}, "structure": {"cell": {"a": 5.382, "c": 14.412}, "sites": [["Sc", "4d", "1/3", "2/3", 0.022], ["Sc", "4d", "1/3", "2/3", 0.3116], ["In", "4c", 0, 0, 0.1426], ["O", "6f", 0.3069, 0, 0.25], ["O", "12g", 0.0339, 0.3764, 0.9177]], "relaxed_in": "r²SCAN", "before_relaxation": {"source": "a calculated one from the Alexandria database", "space_group": "P-3c1", "cell": {"a": 5.43, "c": 14.576}, "sites": [["Sc", "4d", "1/3", "2/3", 0.022], ["Sc", "4d", "1/3", "2/3", 0.3117], ["In", "4c", 0, 0, 0.1424], ["O", "6f", 0.3085, 0, 0.25], ["O", "12g", 0.0336, 0.3776, 0.9178]]}}, "notes_on_the_results": {"notes": ["Through its 6 O, Sc1 shares a face with 1 Sc, edges with 3 Sc, and corners with 3 Sc (Sc–O–Sc 134°) and 6 In. Through its 6 O, Sc2 shares a face with 1 Sc, edges with 3 In, and corners with 6 Sc (Sc–O–Sc 120 to 134°) and 3 In. Through its 6 O, In shares a face with 1 In, edges with 3 Sc, and corners with 9 Sc.", "No moments survive from a start with parallel spins.", "The band gap is direct, at Γ."]}, "run_times": {"relaxation_and_ground_state": ["The learned potential PET-MAD, first guess at the structure, which DFT may not use (30 atoms): 15 s on 4 vCPUs (Intel Xeon).", "r²SCAN single point, 2 runs (30 atoms): 20 s (36 k-points, spin-polarised) and 31 s (144 k-points) on 4 vCPUs (Intel Xeon).", "r²SCAN relaxation (30 atoms, 36 k-points, 5 steps): 20 s on 4 vCPUs (Intel Xeon 6975P-C).", "r²SCAN single point with band energies, 2 runs (30 atoms, 36 k-points): 14 s (bands at 4 k-points) and 22 s (bands at 48 k-points) on 4 vCPUs.", "Together these used 8.1 vCPU-minutes."]}}